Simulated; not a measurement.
{"formula": "K3UNb2O9", "space_group": "P-3m1", "property": "refractive index and optical absorption", "method": {"name": "r²SCAN+U by independent particles, moved to HSE06's gap, without excitons, local fields, phonons or spin–orbit coupling", "program": "dft", "known_error": "We have no test on magnets, and in our tests on 54 other crystals with direct gaps over 1.2 eV, it missed the refractive index measured below the gap by 3% on average."}, "notes": ["In a magnet one shift for all transitions is crude, and those within an ion's own shell, which colour many such crystals, are missing. With uranium, spin–orbit coupling could lower the edge by anything from almost nothing to about 1.2 eV, and no value from this spectrum is corrected for that. If p, d or f levels of uranium form a band edge, spin–orbit coupling mixes them, which can brighten a weak or forbidden transition, though not one that parity forbids, and can shrink the spread between polarisations. r²SCAN+U misplaces the f levels of uranium, so the transitions from or to them are unreliable.", "Spin–orbit coupling, which is left out, splits a partly filled f shell, and may change the gap and this spectrum markedly.", "The onsets share the error of HSE06's gap. We have no test on such magnets, and in our tests on four magnetic dioxides of actinides HSE06 missed the measured gap by 0.3 eV on average.", "The remaining notes are on the crystal's structure and ground state.", "The ground state's moments on uranium are the spins alone, without the orbital moments that spin–orbit coupling brings. The real moments on uranium, and their order, may be quite different, or they may vanish.", "In our tests on UO₂, CeO₂ and CeF₃, the gap in r²SCAN+U was about 1 to 3 eV too narrow (against the measured gaps in Chen and Kaltsoyannis, J. Phys. Chem. C 126, 11426, 2022; Lukens et al., Chemical Science, 2023; and Itoh et al., Journal of Luminescence, 2009).", "With spin–orbit coupling a gap in r²SCAN+U is usually too narrow, so it needn't be nearer the real one than the gap without.", "r²SCAN+U can choose the wrong magnetic order, or give one to a crystal that really has none."], "caution": "The crystal's structure or ground state is in some doubt; see the notes after the results.", "structure": {"cell": {"a": 5.793, "c": 7.115}, "sites": [["K", "1a", 0, 0, 0], ["K", "2d", "1/3", "2/3", 0.3308], ["U", "1b", 0, 0, 0.5], ["Nb", "2d", "1/3", "2/3", 0.8428], ["O", "3e", 0.5, 0, 0], ["O", "6i", 0.1735, 0.8265, 0.6775]], "relaxed_in": "r²SCAN+U (U = 1 eV on uranium)", "starting_structure": "a calculated one from the Alexandria database"}, "values": {"refractive_index_at_long_wavelengths": 2.14, "electronic_permittivity": 4.58, "refractive_index_at_589_nm": 2.22, "refractive_index_at_589_nm_by_polarisation": {"across c": 2.22, "along c": 2.21}, "birefringence_at_long_wavelengths": 0.002, "birefringence_at_589_nm": 0.004, "abbe_number": 21, "onset_of_direct_absorption_at_1_per_μm_eV": 4.02, "onset_above_band_gap_eV": 1.12, "onset_of_direct_absorption_at_10_per_μm_eV": 4.72, "direct_absorption_at_589_nm_per_μm": 0, "efficiency_of_an_ideal_solar_cell_0.5_μm_thick_by_direct_absorption_percent": 0.4}, "ground_state": {"method": "r²SCAN+U", "program": "dft", "energy_above_hull_meV_per_atom": 19, "magnetic_order": "ferromagnetic", "kind_of_order_is_decided_in_this_method": false}, "notes_on_the_results": {"notes": ["Every transition is moved up by 1.07 eV, which makes the least direct gap 2.91 eV, as in HSE06. That is also its band gap, to within 0.02 eV.", "The transition across r²SCAN+U's least direct gap, at Γ, is weak: its Kane energy 2|p|²/m is 0.02 eV, as a mean over polarisations (0.01 across c and 0.03 along c). That is summed over the 3 transitions within about 0.03 eV of the lowest. The first transition at that point whose mean Kane energy is 1 eV or more lies 2.07 eV higher.", "Direct absorption that is under 1 per μm, but can still matter in a thick piece, begins at the least direct gap of 2.91 eV.", "Some polarisation reaches 1 per μm at 4.01 eV, and at 4.29 eV all of them do, a spread of 0.28 eV. By axis, it is first reached at 4.01 eV across c and 4.29 eV along c.", "Up to 10 eV, the mean ε₂, smoothed by 0.1 eV, has peaks of 11 at 5.3 eV and 5.6 at 6.6 eV.", "Sunlight (AM1.5G) offers 2.5 mA/cm² above the band gap of 2.90 eV, of which a film 500 nm thick on a mirror, with no reflection at its front, absorbs 0.2. With only the radiative loss of a perfect absorber with that gap, a film's efficiency would be 0.4%.", "The remaining notes are on the crystal's structure and ground state.", "The magnetic order is undecided, since the lowest states are too close to rank with confidence."]}, "run_times": {"this_property": ["HSE06 single point with band energies, 2 runs (15 atoms, 36 k-points, bands at 3 k-points, spin-polarised): 49 to 77 s each on 16 vCPUs.", "PBEsol+U single point, 2 runs (15 atoms, 18 k-points, spin-polarised): 8 to 9 s each on 4 vCPUs (Intel Xeon).", "PBEsol+U search for the lowest filling of the orbitals (15 atoms, 18 k-points, spin-polarised, light settings): 65 s on 4 vCPUs (Intel Xeon).", "r²SCAN+U single point with independent-particle optics, 2 runs (15 atoms, 288 k-points, spin-polarised): 15 s (1 k-point for the optics, 44 empty bands) and 2.9 min (67 empty bands, k·p interpolation between the k-points) on 16 vCPUs (AMD EPYC).", "Together these used 89 vCPU-minutes."]}}